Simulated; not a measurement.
{"formula": "CuGaS2", "space_group": "I-42d", "property": "the elastic constants, and the bulk, shear and Young's moduli", "method": {"name": "small strains, starting from the crystal as relaxed in rVV10", "program": "VASP 6.6.1", "run_in": "rVV10", "as_run": ["VASP strained the relaxed crystal, in rVV10."], "in_general": "The cell is strained slightly along each independent direction, its atoms are relaxed, and the elastic constants are read from the stresses, in the ground state's own method and magnetic order. The moduli are Hill's means for a dense polycrystal at 0 K. They say how a perfect crystal gives at first, and nothing of when it yields or breaks. Our DFT code, VASP or ABINIT gives the forces and stresses, and our own scripts fit the constants to them. Outside our DFT code they also relax the atoms, and they correct VASP's stress for its cutoff."}, "notes": ["VASP strained the relaxed crystal, in rVV10."], "values": {"bulk_modulus_in_GPa": 75, "shear_modulus_in_GPa": 34, "Young's_modulus_in_GPa": 89}, "structure": {"cell": {"a": 5.399, "c": 10.685}, "sites": [["Cu", "4a", 0, 0, 0], ["Ga", "4b", 0, 0, 0.5], ["S", "8d", 0.2482, 0.25, 0.125]], "relaxed_in": "rVV10", "starting_structure": "a measured one from the Crystallography Open Database"}, "notes_on_the_results": {"notes": ["Elastic constants in GPa (atoms relaxed under strains of about 1%, x along a and y in the plane of a and b): C₁₁ = 102, C₁₂ = 60.2, C₁₃ = 60.7, C₃₃ = 103, C₄₄ = 46.8, C₆₆ = 48.1.", "A polycrystal, by Hill's mean: bulk modulus 74.5 GPa, shear modulus 34.1 GPa, Young's modulus 88.8 GPa, Poisson's ratio 0.30."]}, "run_times": {"this_calculation": ["The learned potential PET-OMat, finite-difference Hessian to precondition DFT's relaxation, 4 runs (8 atoms): 10 to 11 s each on 4 vCPUs (AMD EPYC), summing to 41 s.", "VASP, rVV10 relaxation in a fixed cell for the elastic constants, 4 runs (8 atoms, 13×13×13 k-mesh, 2 steps): 7.7 to 26 min each on 16 vCPUs (AMD EPYC), summing to 58 min.", "Together these used 16 vCPU-hours."]}}